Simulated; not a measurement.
{"formula": "Mg2SnO4", "space_group": "Fd-3m", "property": "band gap under pressure", "method": {"name": "r²SCAN, from cells of slightly less and more volume with the shape and atoms relaxed, at 0 K", "program": "dft", "known_error": "In our tests of r²SCAN on nine mostly stiff crystals without moments, the gap's dE/d ln V was on average 1.0 eV from the measured one and its dE/dP 7 meV per GPa, though a soft crystal's error per GPa can be many times that."}, "notes": ["The slopes leave out spin–orbit coupling, which can change them.", "The remaining notes are on the crystal's structure and ground state.", "The gap in r²SCAN is typically 20 to 30% too narrow, by our tests."], "caution": "The crystal's structure or ground state is in some doubt; see the notes after the results.", "values": {"gap_slope_with_pressure_meV_per_GPa": 29.6, "gap_slope_with_log_volume_eV": -4.67, "least_direct_gap_slope_with_log_volume_eV": -4.67, "hydrostatic_bulk_modulus_GPa": 158}, "structure": {"origin_choice": 2, "cell": {"a": 8.572}, "sites": [["Mg", "16c", 0, 0, 0], ["Sn", "8b", 0.375, 0.375, 0.375], ["O", "32e", 0.2424, 0.2424, 0.2424]], "relaxed_in": "r²SCAN", "starting_structure": "a calculated one from the Alexandria database"}, "ground_state": {"method": "r²SCAN", "program": "dft", "energy_above_hull_meV_per_atom": 37, "band_gap_eV": 2.73, "band_gap_with_spin_orbit_eV": 2.72, "magnetic_order": "none"}, "notes_on_the_results": {"notes": ["With 2% less and more volume (steps of 0.02 in ln V), and the shape and atoms relaxed, the pressure changes by +3.30 and −3.03 GPa, which is a bulk modulus of 158 GPa.", "The r²SCAN gap changes by +94 meV when squeezed and by −93 meV when stretched, so dE/d ln V is −4.67 eV and dE/dP is 29.6 meV per GPa.", "The gap stays direct, so the least direct gap has nearly the same slope.", "The remaining notes are on the crystal's structure and ground state.", "The crystal lies 37 meV per atom above another structure of this formula, one from Alexandria in space group P4_122."]}, "run_times": {"this_property": ["r²SCAN relaxation in a fixed cell, 3 runs (14 atoms, 6×6×6 k-mesh): from 8 s (1 step) to 12 s (3 steps) on 4 vCPUs (AMD EPYC), summing to 32 s.", "r²SCAN single point with band energies, 3 runs (14 atoms, 4×4×4 k-mesh, bands at 22 k-points): 6 to 7 s each on 4 vCPUs (AMD EPYC), summing to 20 s.", "Together these used 3.5 vCPU-minutes."]}}